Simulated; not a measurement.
{"formula": "Cu2MgO4", "space_group": "I4_1/a", "property": "core-level shift in X-ray photoemission", "of": {"line": "Mg 2p", "reference": "magnesium, in space group 194"}, "method": {"name": "r²SCAN without spin–orbit coupling, with a core electron taken out of one atom in a supercell of 112 atoms, and the valence electrons relaxed (ΔSCF). Our own script subtracts the reference crystal's result", "program": "VASP 6.6.1, with our DFT code and pydefect 0.10.1 for a charged supercell's images", "known_error": "In our tests on 16 lines of oxides with a gap, 11 shifts were 0.4 to 1.5 eV above the measured ones, by 1.1 on average, and the others, which were Ti's and those of the narrow-gap Bi₂O₂Se, were up to 0.8 below them."}, "notes": ["The hole leaves the supercell charged. The screening part includes a correction of +0.23 eV for its periodic images, with the electrons' permittivity of 7.6 to 12.0 that our DFT code gives in r²SCAN.", "Where Mg is bonded to oxygen or fluorine, as here, its line is less sure than usual. In our tests on oxides, a second code's shifts differed from VASP's by 0.3 to 0.5 eV.", "Counted from the valence band's top, as the known error's measurements of such crystals are too, a shift tells as much of that top as of the atom's charge. Counted from the Fermi level, as most spectra are, the line would lie higher by up to that top's real distance from the conduction band. The top is r²SCAN's, whose error differs between kinds of state, so a small shift between two crystals with unlike tops may be the functional's.", "A positive shift is a higher binding energy than the reference's. The initial-state part is from the level's depth in the ground state, and the screening part is positive where the hole is screened less well than in the reference. Satellites, vibrations and surfaces are left out.", "The level's depth is from the crystal's own cell, and the screening part from two runs of the supercell with the same settings, with the hole and without. There the hole's atom is a species of its own, and the others may have softer PAW files.", "The reference was calculated at its measured structure.", "The remaining notes are on the crystal's structure and ground state.", "In our tests on oxides and fluorides of Cu or Ag that is beyond divalent, the gap in r²SCAN was typically 45 to 65% narrower than HSE06's, which may itself be too wide."], "caution": "The crystal's structure or ground state is in some doubt; see the notes after the results.", "values": {"binding_energy_from_the_valence_band_top_eV": 48.19, "binding_energy_shift_eV": -1.31, "initial_state_part_eV": -3.15, "screening_part_eV": 1.84, "counted_from": "the valence band's top", "reference_counted_from": "the Fermi level"}, "structure": {"origin_choice": 2, "cell": {"a": 5.368, "c": 9.313}, "sites": [["Cu", "8c", 0, 0, 0], ["Mg", "4b", 0, 0.25, 0.625], ["O", "16f", 0.1569, 0.0468, 0.8272]], "relaxed_in": "r²SCAN", "starting_structure": "a calculated one from the Materials Project"}, "ground_state": {"method": "r²SCAN", "program": "our DFT code", "energy_above_hull_meV_per_atom": 12, "magnetic_order": "none"}, "notes_on_the_results": {"notes": ["The remaining notes are on the crystal's structure and ground state.", "The crystal's relaxation moved far from the starting structure."]}, "run_times": {"this_property": ["Our DFT code, r²SCAN DFPT permittivity and Born charges with their ground state (14 atoms, 245 k-points, further k-points of its own for the field's response): 8 s on 16 vCPUs (AMD EPYC).", "pydefect, image-charge correction: 1 s on 4 vCPUs (AMD EPYC).", "Its runs, timed or not, include those on its reference."]}}